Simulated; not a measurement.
{"step": "CH3N(C)CH3* + O* → CH3N(C)CH2* + OH*", "face": "Ru(0001)", "about": "Part of a network of reactions for the thermal atomic layer deposition of Ru on itself. The slab was cut from the crystal at rev-vdW-DF2's lattice (a = 2.711, c = 4.276 Å), and is 6.4 Å thick, with its lowest 50% of atoms held. In rev-vdW-DF2's tests of this slab with Cl, CO and an adatom, a finer k-mesh than the energies' moved an energy of adsorption by up to 0.01 eV (0.5%), a wider cell (where the site was the same) by 0.01 eV (0.6%), and more held layers by 0.07 eV (3.3%), where the percentages are of those energies' mean size.", "method": "Plane-wave PAW DFT in our DFT code. rev-vdW-DF2 made the structures and vibrations, from starts that learned potentials proposed, and r²SCAN+rVV10, optB88-vdW and RPBE are single points on those structures. optB88-vdW is close kin to rev-vdW-DF2, so their agreement shows little, and RPBE has no dispersion, so it binds large fragments too weakly. A star marks what is adsorbed. Each fragment is alone in its cell on a clean face, where a film that grows is crowded and rough. Energies are electronic, with no zero-point energy unless they say so. The slab is Ru64, with its lowest 32 atoms held, in a cell of 1.02 nm² by 25 Å, with a dipole correction. Its k-mesh is 2×2 shifted for structures and 3×3 shifted for energies, which are extrapolated from a Gaussian smearing of 0.2 eV. Each energy had a search for lower electronic states. rev-vdW-DF2's also tested for a magnet, and the other methods have spin only where it found one. Wavenumbers are with the slab held still, so by the reduced mass the stretch of a bond to one of its atoms is too low, by up to about half where that atom is much the lighter. Reactants and products are each at their lowest found, and apart, from runs that aren't among those timed here. Atoms count as bonded within 1.22 times the sum of their covalent radii plus 0.1 Å, and hollows of different stacking aren't told apart.", "search": "The learned potential PET-MAD began 18 scans and 40 guesses with the bonds half made, and refined the lowest, which it also tried at 24 other places. Another learned potential climbed from 32 copies of the lowest tops. DFT tried 4 of the lowest paths, and a lower one may exist. Moves between sites and conformers are taken to be faster than the step. One calculator jumped between all these structures, which is the likely cause of any warning on its trajectory's energy.", "known_errors": ["Against 15 barriers of small molecules on Ru, Rh, Ir and NiAl, derived from measurements (three are those of functionals that match molecular beams, one of them RPBE), the mean absolute error was 0.41 eV (46% of the mean size) in rev-vdW-DF2, 0.50 (55%) in r²SCAN+rVV10, 0.35 (39%) in optB88-vdW and 0.16 (18%) in RPBE. On average rev-vdW-DF2 put the 7 from the gas 0.56 eV (77%) too low, the 5 splittings on the surface 0.29 eV (31%) too low and the 3 recombinations 0.28 eV (22%) too high. In rev-vdW-DF2, 29 differences between them of over 0.2 eV (0.87 on average) were 58% off, and 86% had the right sign. So rev-vdW-DF2 missed our pass mark (0.2 eV and 25%, with differences under 50% off and 85% right in sign). RPBE met it. Trends between faces are barely tested. No measured case had a halogen, a precursor or a large ligand, or was on Mo or a silicide.", "A random 162 steps were searched again on PET-MAD alone, about three times as hard and from another seed. In rev-vdW-DF2 its top was over 0.1 eV lower (about 14% of a typical barrier) in 24, and that much higher in 11. Only 10 of the lower ones were converged saddles that lead to the products, and those were at most 0.5 eV lower.", "As a test of the program alone, VASP made r²SCAN+rVV10 single points on the same structures for 1099 steps of smaller fragments without spin. Its barriers differed from our DFT code's by a mean 0.004 eV (0.6% of their mean size), and by at most 0.03."], "outcome": "The top is a saddle that was converged on DFT's forces, with a negative curvature along its mode. DFT relaxations from its two sides gave the structures before and after it. Those could stop at 0.05 eV/Å, so either may be a shelf and no true minimum.", "top_above_the_reactants_eV": {"rev-vdW-DF2": 1.69, "r²SCAN+rVV10": 1.91, "optB88-vdW": 1.71, "RPBE": 1.62, "range": "0.29 eV, 17% of their mean size (0.22 eV without RPBE)"}, "reaction_energy_eV": {"rev-vdW-DF2": 0.71, "r²SCAN+rVV10": 0.75, "optB88-vdW": 0.77, "RPBE": 0.84, "range": "0.13 eV, 17% of their mean size (0.06 eV without RPBE)", "signs": "agree"}, "rates": {"about": "By transition-state theory, at kT/h over the highest in free energy of the top and the two sides, with no tunnelling, diffusion or count of equivalent paths. Where two fragments meet, a constant is per site, and is to be multiplied by both coverages. The adsorbate's atoms vibrate harmonically on a rigid slab, with imaginary modes and those under 50 cm⁻¹ raised to that, which understates the entropy of what is loosely bound.", "°C": [200, 300, 400], "forward": {"rev-vdW-DF2_zero_point_change_to_the_top_eV": -0.15, "rev-vdW-DF2_prefactor_over_the_top_at_300_°C_per_s": "1.1e+13", "log10_rate_constant_per_s": {"rev-vdW-DF2": [-3.5, -0.5, 1.5], "r²SCAN+rVV10": [-5.8, -2.4, -0.1], "optB88-vdW": [-3.7, -0.7, 1.4], "RPBE": [-2.7, 0.1, 2.1], "range": [3.1, 2.5, 2.2], "range_without_RPBE": [2.3, 1.9, 1.6]}}, "backward": {"rev-vdW-DF2_zero_point_change_to_the_top_eV": -0.1, "rev-vdW-DF2_prefactor_over_the_top_at_300_°C_per_s": "1.8e+13", "log10_rate_constant_per_s": {"rev-vdW-DF2": [3.8, 5.4, 6.6], "r²SCAN+rVV10": [2.0, 4.0, 5.4], "optB88-vdW": [4.2, 5.8, 6.9], "RPBE": [6.0, 7.3, 8.2], "range": [4.0, 3.3, 2.8], "range_without_RPBE": [2.2, 1.8, 1.5]}}}, "in_rev-vdW-DF2": {"apart": {"CH3N(C)CH3*": "C to 3 Ru; N to 1 Ru", "O*": "O to 3 Ru", "CH3N(C)CH2*": "C to 3 Ru; N to 1 Ru; C to 1 Ru", "OH*": "O to 3 Ru"}, "along_the_path": {"before": {"eV_against_the_top_on_the_structures_mesh": -1.32, "parting_C7–H9_Å": 1.1, "forming_H9–O11_Å": 2.94, "bonded": "C to 3 Ru; O to 3 Ru"}, "top": {"eV_against_the_top_on_the_structures_mesh": 0.0, "parting_C7–H9_Å": 1.6, "forming_H9–O11_Å": 1.09, "bonded": "C to 3 Ru; O to 3 Ru"}, "after": {"eV_against_the_top_on_the_structures_mesh": -0.16, "parting_C7–H9_Å": 2.74, "forming_H9–O11_Å": 0.98, "bonded": "C to 3 Ru; O to 3 Ru"}}, "at_the_top": {"bonds_to_the_slab_Å": {"C1–Ru(s)": [2.03, 2.05, 2.07], "O11–Ru(s)": [2.1, 2.15, 2.23]}, "own_bonds_Å": {"C1–N2": 1.38, "N2–C3": 1.47, "N2–C7": 1.37}, "bader_charge_e": -0.89, "bader_charges_e": {"C1": -0.08, "N2": -1.1, "C3": 0.31, "C7": 0.29, "O11": -1.0}, "work_function_eV": {"clean": 5.3, "with_it": 4.22}, "d_band_centre_of_the_bonded_atoms_when_clean_eV": -1.46, "largest_move_of_a_slab_atom_Å": 0.09, "wavenumbers_cm-1": "693i 66 92 145 152 240 262 285 350 416 481 487 517 611 635 882 992 1033 1059 1073 1094 1242 1295 1384 1414 1427 1431 1590 2935 2975 3003 3045 3126", "structure_Å": "C1 0.00 0.00 1.30; N2 0.01 0.24 2.66; C3 1.11 -0.34 3.44; H4 1.32 -1.34 3.04; H5 0.82 -0.40 4.49; H6 2.02 0.27 3.32; C7 -0.76 1.22 3.24; H8 -0.68 1.31 4.32; H9 -0.27 2.54 2.47; H10 -1.75 1.36 2.79; O11 -0.07 3.10 1.56; Ru(s) 1.40 -0.82 0.07; Ru(s) 0.00 1.64 0.04; Ru(s) -1.41 -0.82 0.07; Ru(s) -1.36 3.88 0.03; Ru(s) 1.35 3.89 0.02"}}, "run_times": ["a search for a fragment's poses with the learned potential PET-MAD (74 atoms): 618 s on 16 vCPUs (Intel Xeon).", "a search for a step's saddles with the learned potential PET-MAD (75 atoms): 1,233 s on 16 vCPUs (Intel Xeon).", "rev-vdW-DF2 search for a saddle and its ends in our DFT code, with the learned potential PET-MAD choosing the steps, 2 runs (75 atoms): 1,597 to 1,639 s each on 16 vCPUs (Intel Xeon).", "rev-vdW-DF2 relaxation of a slab in our DFT code (64 atoms): 29 s on 16 vCPUs (AMD EPYC).", "rev-vdW-DF2 single point on a slab in our DFT code, with a search for lower electronic states, 3 runs (64 to 75 atoms): 18 to 628 s each on 16 vCPUs (AMD EPYC).", "r²SCAN+rVV10 single point on a slab in our DFT code, with a search for lower electronic states, 2 runs (64 to 75 atoms): 115 to 169 s each on 16 vCPUs (AMD EPYC).", "optB88-vdW single point on a slab in our DFT code, with a search for lower electronic states, 2 runs (64 to 75 atoms): 35 to 54 s each on 16 vCPUs (AMD EPYC, Intel Xeon).", "RPBE single point on a slab in our DFT code, with a search for lower electronic states, 2 runs (64 to 75 atoms): 31 to 57 s each on 16 vCPUs (AMD EPYC, Intel Xeon).", "searches for saddles and their ends with a learned potential, and not DFT (75 atoms): 25 s on one shared H100.", "rev-vdW-DF2 force constants of an adsorbate by finite differences in our DFT code, 2 runs (75 atoms): 364 to 1,592 s each on 16 vCPUs (AMD EPYC, Intel Xeon)."]}